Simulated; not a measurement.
{"formula": "Ag2Ga2Te3S", "space_group": "C2", "property": "refractive index and optical absorption", "method": {"name": "r²SCAN+rVV10 by independent particles, moved to HSE06's gap, without excitons, local fields, phonons or spin–orbit coupling", "program": "dft", "known_error": "In our tests on 54 crystals with direct gaps over 1.2 eV, it missed the refractive index measured below the gap by 3% on average, while Abbe numbers were about a quarter too high, and absorption near the edge was often only half the measured."}, "notes": ["If p, d or f levels of Te form a band edge, spin–orbit coupling mixes them, which can shrink the spread between polarisations.", "The onsets share the error of HSE06's gap. In our tests on 80 compounds of Cu or Ag, HSE06 missed the measured gap by 0.35 eV on average, and was usually too narrow.", "The remaining notes are on the crystal's structure and ground state.", "r²SCAN+rVV10 puts Cu's and Ag's filled d levels too high, so such a compound's gap is typically 0.6 to 1.1 eV too narrow, and can close.", "With spin–orbit coupling a gap in r²SCAN+rVV10 is usually too narrow, so it needn't be nearer the real one than the gap without."], "caution": "Some of these results are doubtful; see the notes after them.", "structure": {"cell": {"a": 12.958, "b": 6.262, "c": 6.096, "beta": 116.7}, "sites": [["Ag", "4c", 0.1103, 0, 0.8224], ["Ga", "4c", 0.1204, 0.469, 0.3841], ["Te", "2a", 0, 0.7094, 0], ["Te", "4c", 0.2462, 0.2209, 0.2574], ["S", "2b", 0, 0.276, 0.5]], "relaxed_in": "r²SCAN+rVV10", "starting_structure": "a calculated one, made by putting other elements into a structure from the Materials Project or the Crystallography Open Database and relaxing it with the learned potential PET-OMat"}, "values": {"refractive_index_at_long_wavelengths": 2.91, "electronic_permittivity": 8.45, "refractive_index_at_589_nm": 3.4, "refractive_index_at_589_nm_by_polarisation": {"nearly perpendicular to the bc plane": 3.35, "at 7° from c": 3.41, "along b": 3.42}, "birefringence_at_long_wavelengths": 0.05, "birefringence_at_589_nm": 0.067, "abbe_number": null, "onset_of_direct_absorption_at_1_per_μm_eV": 1.62, "onset_above_band_gap_eV": 0.18, "onset_of_direct_absorption_at_10_per_μm_eV": 2.46, "direct_absorption_at_589_nm_per_μm": 4.8, "efficiency_of_an_ideal_solar_cell_0.5_μm_thick_by_direct_absorption_percent": 27.7}, "ground_state": {"method": "r²SCAN+rVV10", "program": "dft", "energy_above_hull_meV_per_atom": 20, "magnetic_order": "none"}, "notes_on_the_results": {"notes": ["Every transition is moved up by 0.50 eV, which makes the least direct gap 1.44 eV, as in HSE06. That is also its band gap.", "The transition across r²SCAN+rVV10's least direct gap, at Γ, is allowed: its Kane energy 2|p|²/m is 2.72 eV, as a mean over polarisations.", "Some polarisation reaches 1 per μm at 1.47 eV, and at 1.76 eV all of them do, a spread of 0.29 eV. The first polarisation lies at 41° from a and the last along b, 90° apart.", "Up to 8 eV, the mean ε₂, smoothed, has peaks of 9.1 at 2.8 eV, 11 at 4.6 eV and 11 at 5.3 eV.", "Light of 589 nm lies above the direct gap, so the index there is the real part of a complex one, which we haven't tested and which can change fast with the wavelength. The mean index rises by 0.5891 from 656 to 486 nm, for an Abbe number of 4.1, which doesn't count, since the crystal absorbs at or near those wavelengths.", "Sunlight (AM1.5G) offers 31.3 mA/cm² above the band gap of 1.44 eV, of which a film 500 nm thick on a mirror, with no reflection at its front, absorbs 26.5. With only the radiative loss of a perfect absorber with that gap, a film's efficiency would be 27.7%.", "Spin–orbit coupling, which is left out, narrows the least direct gap by 0.15 eV, and may move the onsets by as much."]}, "run_times": {"this_property": ["HSE06 single point with band energies (8 atoms, 75 k-points, bands at 1 k-point): 36 s on 16 vCPUs (AMD EPYC).", "HSE06 single point (8 atoms, 75 k-points): 93 s on 16 vCPUs (AMD EPYC).", "r²SCAN+rVV10 single point with independent-particle optics, 2 runs (8 atoms, 147 k-points): 44 s (1 k-point for the optics, 13 empty bands) and 11 min (40 empty bands) on 4 vCPUs (AMD EPYC).", "Together these used 81 vCPU-minutes."]}}